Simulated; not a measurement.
{"defect": "a dangling bond on Si, backed by three O", "passivant": "Cl", "place": "2.6 Å into the amorphous SiO₂ from interface 1, Si(001) under SiO₂", "stack": "SiO₂ on Si(001) (model 2)", "series": ["one dangling bond's passivants (at H141, a dangling bond on Si, backed by three O) in a stack of SiO₂ on Si(001) (model 2), by the passivant", "Cl on the dangling bonds in a stack of SiO₂ on Si(001) (model 2)"], "model": "The clean cell has 257 atoms and is 12.2 × 12.2 Å in the plane. It repeats 18 Å of Si and 12 Å of amorphous SiO₂, with no vacuum. In the plane the Si has r²SCAN's lattice constant (a = 5.444 Å). The film is one small, fully bonded network of about 2.2 g/cm³, which stands in for the glass. The channel's atoms with one, two and three bonds to O number 5, 4 and 3 at interface 1, and 3, 4 and 5 at interface 2. The cell is one of 48 networks that were annealed by switching bonds under a model of springs, with six H atoms on chosen sorts of site. The learned potential PET-MAD relaxed the lowest, and r²SCAN chose among eight for a low energy, a clean gap, a small field in the channel and a usual density. The cell was aged until 47 anneals and pushes with PET-MAD proposed nothing that r²SCAN put 0.01 eV lower. r²SCAN then relaxed its atoms and its period. A real interface has many local structures, and this is only one.", "method": "Plane-wave PAW DFT in our DFT code, with waves that fade out about a cutoff of 510 eV and end at 561, the one k-point (¼, ¼, ¼) and 0.01 eV of Gaussian smearing. The meta-GGA r²SCAN and the screened hybrid HSE06 each relaxed all the atoms, at a fixed lattice. The learned potential PET-MAD, which knows no charge, relaxed 12 starts of the bare defect and 40 with the passivant, and proposed their forms. Rough neutral single points, and then the relaxed states' orbitals, suggested which charges could be stable with the Fermi level between about -1.6 and 2.7 eV on HSE06's scale below. No charge past ±4 was tried, nor past ±2 in a cell that differs from the clean one only by an O atom or an added H. r²SCAN relaxed the likeliest forms, and any that were built by rule, with the charge +1, 0 or −1 when bare and 0 with the passivant. In each charge that the passivated one held, it also relaxed any new form among the lowest two that another learned potential found from those forms and 32 or more distortions. For the passivated defect that search had two rounds, whose starts and forms are counted together, repeats included. The second had more and other distortions, and handed up to twice as many forms to r²SCAN. HSE06 relaxed the lowest of them, and further starts. Each charge's lowest state was then solved again with a free spin and a search for lower electronic states. A charge counts only if it stays at the defect, and its periodic images are removed by this study's own solution of Komsa and Pasquarello's model for layered dielectrics. The single points are only of the charges that HSE06 holds. So small a cell can't show a shallow level. A layer's band edges are calculated apart, in the same functional on a k-mesh, and lined up by the potential at its inner atoms. They are the bulk material's, and lack a thin layer's confinement, though a monolayer's are those of the lone sheet. A crystal's have r²SCAN's shift from spin–orbit coupling, which nothing else has, and a glass's lie in the tails of its bands. No energy has vibrations or temperature.", "known_errors": "Against 10 measured activation energies of H₂'s reaction with dangling bonds and of the H's loss, with zero-point terms, HSE06 was 0.35 eV off on average (16% of their size). That missed our marks, but beat predicting no change between like cases. The others' mean misses were: HISS 0.36 eV (17%), r²SCAN 0.39 eV (18%). At the Si and Ge of a channel, its barriers counted from H₂ in the gas were on average 0.33 eV too low (21%), and its energies to free an H atom 0.48 eV too high (18%). Some of the measured barriers count from H₂ dissolved in the oxide, which could move that first error by 0.1 eV (6%) either way. Those are all in Si, SiGe, SiC or SiO₂, and no other material's, passivant's or step's energy was checked. r²SCAN's anharmonic X–H stretches were on average 2.6% from 12 measured ones, some of them on free surfaces. That failed our check, as it did no better between like cases than predicting no change. Against 10 measured levels of dangling bonds at Si and SiC under SiO₂, HSE06 was 0.58 eV off on average (28% of the gap). That failed our check, as it did no better between like cases than predicting no change. On Si its +1/0 levels were on average 0.31 eV too low (28%), and its 0/−1 levels 0.13 eV too high (12%). On SiC those of a C adatom over a second-layer C, which may not be the measured centre, were 2.01 eV too high (62%). Against 46 measured levels of main-group defects in bulk crystals, placed in the middle of such stacks' channels, HSE06 gave a value for 43, and was 0.13 eV off on average (7% of the gap). That missed our marks, but beat predicting no change between like cases. Against 24 measured levels of transition metals placed likewise, HSE06 was 0.18 eV off on average (13% of the gap). That passed our check. Against 9 measured levels in insulators, which are less surely assigned, HSE06 gave a value for 7, and was 0.54 eV off on average (8% of the insulator's calculated gap), mostly too low. That missed our marks, but beat predicting no change between like cases. Against 36 measured valence offsets at insulators, HSE06 was 0.73 eV off on average (36% of their size), mostly too low. That missed our marks, but beat predicting no change between like cases. HSE06's isotropic hyperfine couplings were a median of 22% from 9 measured ones. That missed our marks, but beat predicting no change between like cases. This stack's HSE06 barrier for holes from Si into amorphous SiO₂, as a mean over its interfaces, is 0.73 eV (16%) under the median of 4 laboratories' measurements. This stack's HSE06 barrier for electrons from the valence edge of Si into amorphous SiO₂, as a mean over its interfaces, is 0.51 eV (12%) under the median of 2 laboratories' measurements. A 4×4 k-mesh moved r²SCAN's formation energies of seven defects by up to 0.03 eV (about 1%) in a stack on Si that is 12 Å wide, and a Si vacancy's by 0.18 eV (about 5%) in one of 11 Å. The search for forms had one round unless the method says two, and it can miss a lower one, above all in a glass. After one round, a harder search put some charge over 0.1 eV lower in r²SCAN in 18 of 70 random defects, by 0.55 eV on average (19% of those formation energies) and up to 1.3. After two, a third round did so in 8 of 50 others, by 0.47 eV on average (23% of those formation energies) and up to 1.0. A state with fewer than two unpaired electrons had our DFT code's light search for lower electronic states, and its standard one lowered none of 180 such states. In 139 defects, VASP's r²SCAN levels on the same structures differed by 0.02 eV on average (0.8% of the first layer's HSE06 gap). In 73 cases drawn at random, a wider search from another seed found a passivated form over 0.1 eV lower in r²SCAN for 21, by up to 3.44 eV (74% of its binding energy). In 69 cases, VASP's r²SCAN binding energy on the same structures differed by 0.03 eV on average (0.5%).", "notes": ["The stack was built round an H atom at this site, so a larger passivant may have less room than one that was there as the insulator grew.", "In each charge the search preferred forms in which the passivant stays as a cap on that atom. One with other bonds can be lower.", "Bare: The defect may have further levels in its own layer's wider gap, since a charge whose orbital lies in the bands of Si can't be kept on it here.", "Bare: In charge +1 it lies 1.5 Å into the amorphous SiO₂ from interface 1, Si(001) under SiO₂.", "Bare: At a level outside the gap of Si, one of the two charges would in time give its carrier to those bands. It stays at the defect here, since this thin cell's gap is wider or its own atoms hold it.", "With the passivant: No other charge was run, as no form had an orbital at the defect that could take one in that range. This cell can't show a shallow level.", "With the passivant: The defect may have further levels in its own layer's wider gap, since a charge whose orbital lies in the bands of Si can't be kept on it here."], "conventions": "Edges, levels and orbitals count from each functional's own valence edge of Si, where that layer comes nearest to the bare defect. A built-in field makes that edge vary with depth, which moves any energy that changes the charge. A binding energy is what it takes to remove the passivant, and a reaction energy is negative where passivation gives energy off. An energy at an edge or at mid-gap has the Fermi level there in Si, and each defect in its lowest held charge. Atoms keep their numbers in the clean stack, added ones follow those, and z runs across the layers. Each near atom is at its periodic image nearest the defect, so a bond may cross the cell's edge. An IAO charge is an atom's charge in our DFT code's intrinsic atomic orbitals.", "band_edges_eV": {"HSE06": {"Si": {"valence": 0.0, "conduction": 1.13}, "amorphous SiO₂": {"valence": -3.77, "conduction": 3.71}}, "HISS": {"Si": {"valence": 0.0, "conduction": 1.41}, "amorphous SiO₂": {"valence": -4.26, "conduction": 4.29}}, "TASK": {"Si": {"valence": 0.0, "conduction": 1.0}, "amorphous SiO₂": {"valence": -3.51, "conduction": 4.99}}, "r²SCAN": {"Si": {"valence": 0.0, "conduction": 0.76}, "amorphous SiO₂": {"valence": -3.17, "conduction": 3.2}}, "G₀W₀ from HSE06, in the bulk crystal, on HSE06's scale, with no like correction to the defect's levels": {"known_error": "G₀W₀'s edges aren't shown to be better than the hybrids'. It has no vertex terms or vibrations, its gap of Si is 1.41 eV, or 26% over the 1.12 measured at room temperature, and a start from r²SCAN made seven crystals' gaps 6 to 15% narrower.", "Si": {"valence": -0.55, "conduction": 0.86}}}, "binding_energy_eV": {"against a free Cl atom": {"with both in charge 0": {"HSE06": 4.49, "HISS": 4.63, "r²SCAN": 4.62}, "at the valence edge": {"HSE06": 4.48, "HISS": 4.57, "r²SCAN": 4.62}, "at mid-gap": {"HSE06": 4.49, "HISS": 4.63, "r²SCAN": 4.62}, "at the conduction edge": {"HSE06": 4.49, "HISS": 4.63, "r²SCAN": 4.62}}}, "reaction_energy_at_mid-gap_eV": {"exchanging atoms with Cl₂ molecules": {"HSE06": -3.18, "HISS": -3.42, "r²SCAN": -3.32}, "from HCl, giving off 1/2 H₂": {"HSE06": -2.2, "HISS": -2.4, "r²SCAN": -2.35}}, "effect on the gap of Si": {"bare, it has a deep level in the gap; with the passivant, it is neutral across the gap": ["HSE06", "HISS"], "bare, it is neutral across the gap; with the passivant, it is neutral across the gap": ["r²SCAN"]}, "lowest_held_charges_as_the_Fermi_level_rises_through_that_gap": {"bare": {"HSE06": ["+1", "0"], "HISS": ["+1", "0"], "TASK": ["0"], "r²SCAN": ["0"]}, "passivated": {"HSE06": ["0"], "HISS": ["0"], "r²SCAN": ["0"]}}, "charge_transition_levels_eV": {"bare": {"+1/0": {"HSE06": 0.01, "HISS": 0.06, "TASK": -0.53, "r²SCAN": -0.35}, "0/−1": {"HSE06": 1.5, "HISS": 1.85, "TASK": 1.54, "r²SCAN": 1.25}}, "passivated": "No deep level was found."}, "agreement_of_the_functionals": {"spread_of_the_binding_energy_at_mid-gap": "0.14 eV, or 3% of HSE06's binding energy", "all_give_the_reaction_with_the_elements_one_sign": true, "all_give_one_effect_on_the_gap": false}, "bare_at_mid-gap_in_HSE06": [{"charge": "0", "net_spin_moment_mu_B": 1, "atoms": [{"atom": "Si140", "bonds_angstrom": {"O244": 1.615, "O224": 1.62, "O200": 1.626}, "bond_angles_degrees": [106.1, 107.3, 110.7], "iao_charge": 1.39, "iao_charge_in_the_clean_stack": 1.57}], "largest_move_of_a_host_atom_angstrom": {"within 5 Å": 0.02, "beyond": 0.02}, "hirshfeld_spins": {"Si140": 0.69}, "hyperfine_couplings_MHz": [{"atom": "Si140", "isotope": "Si-29", "isotropic": -1140.9, "principal_values": [-1258.2, -1082.3, -1082.2]}, {"atom": "O200", "isotope": "O-17", "isotropic": -93.4, "principal_values": [-108.2, -86.6, -85.5]}, {"atom": "O244", "isotope": "O-17", "isotropic": -86.1, "principal_values": [-103.2, -78.1, -77.0]}, {"atom": "O224", "isotope": "O-17", "isotropic": -60.5, "principal_values": [-82.4, -50.0, -49.2]}], "localised_orbitals": [{"eV": -0.99, "spin": "up", "filling": 1.0, "share_on_the_near_atoms": 0.47, "largest_shares": {"Si140": 0.29, "O224": 0.04, "O244": 0.04}}], "included_correction_for_periodic_images_eV": 0.0}], "passivated_in_HSE06": [{"charge": "0", "net_spin_moment_mu_B": 0, "atoms": [{"atom": "Cl258", "bonds_angstrom": {"Si140": 1.995}, "iao_charge": -0.27}, {"atom": "Si140", "bonds_angstrom": {"O244": 1.591, "O224": 1.6, "O200": 1.605, "Cl258": 1.995}, "bond_angles_degrees": [106.7, 106.9, 109.2, 109.9, 111.7, 112.4], "iao_charge": 1.66, "iao_charge_in_the_clean_stack": 1.57}], "new_bonds_angstrom": {"Si140–Cl258": 1.99}, "largest_move_of_a_host_atom_angstrom": {"within 5 Å": 0.32, "beyond": 0.14}, "included_correction_for_periodic_images_eV": 0.0, "near_atoms_angstrom": {"Cl258": [-0.16, -0.16, 0.97], "Si140": [0.16, 0.16, -0.97], "O244": [-0.83, -0.81, -1.76], "O200": [1.7, -0.19, -1.25], "O224": [-0.12, 1.68, -1.38], "Si161": [0.89, 2.93, -1.55], "O189": [2.28, 2.59, -0.82], "Si146": [-2.05, -0.9, -2.82], "O197": [-3.47, -0.86, 0.58], "Si157": [2.58, -0.83, -2.45], "O204": [-0.76, 1.63, 3.26], "O250": [0.18, -1.94, 3.22], "O240": [2.65, -1.73, 2.12], "Si167": [-1.94, 2.33, 2.39], "O192": [-3.05, 1.22, 2.04], "O194": [1.56, 0.22, 3.57], "O245": [-2.31, -1.09, 3.0], "Si150": [-3.41, -0.34, 2.1], "Si130": [1.68, -1.4, 3.37]}}], "run_times": ["r²SCAN relaxation in our DFT code, 6 runs (256 to 257 atoms): 65 to 184 s each on 16 vCPUs (AMD EPYC).", "search of the defect's forms with the learned potential PET-MAD, 3 runs (256 to 257 atoms): 275 to 359 s each on 16 vCPUs (AMD EPYC).", "r²SCAN single point with a search for lower states in our DFT code, 4 runs (256 to 257 atoms): 112 to 200 s each on 16 vCPUs (AMD EPYC).", "r²SCAN rough single points on the proposed forms in our DFT code, 3 runs (256 to 257 atoms): 24 to 182 s each on 16 vCPUs (AMD EPYC, Intel Xeon Platinum 8175M).", "HSE06 relaxation in our DFT code (257 atoms): 22 s on one H200.", "HSE06 single point with a search for lower states in our DFT code, 4 runs (256 to 257 atoms): 33 to 44 s each on one H200.", "HSE06 relaxation in our DFT code, 4 runs (256 atoms): 235 to 444 s each on 16 vCPUs (AMD EPYC).", "HISS single point with a search for lower states in our DFT code, 4 runs (256 to 257 atoms): 46 to 61 s each on one H200.", "TASK single point with a search for lower states in our DFT code, 4 runs (256 to 257 atoms): 120 to 188 s each on 16 vCPUs (AMD EPYC).", "r²SCAN relaxation in our DFT code, 2 runs (257 atoms): 13 s each on one H100.", "relaxations with a learned potential, and not DFT, 2 runs (257 atoms): 7 to 9 s each on one shared H100.", "r²SCAN single point with a search for lower states in our DFT code (257 atoms): 12 s on one H100.", "HSE06 relaxation in our DFT code (257 atoms): 17 s on one H100.", "HSE06 single point with a search for lower states in our DFT code (257 atoms): 36 s on one H100.", "HISS single point with a search for lower states in our DFT code (257 atoms): 50 s on one H100."]}